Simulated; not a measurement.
{"formula": "CaRhGe2", "space_group": "Cmcm", "property": "Bader charges", "method": {"name": "r²SCAN, with Bader's analysis of the density", "program": "our DFT code", "known_error": "In our tests on over 100 crystals, our DFT code's and VASP's mean charges of an element differed by 0.01 e in the median, and by about 0.3 e at most, in perchlorates, where our DFT code's match a calculation with all the electrons."}, "notes": ["Sites are numbered by element in the order of the structure's list, and are given only where an element's atoms differ by 0.05 e or more.", "A Bader charge is not an oxidation state: in a salt it's usually smaller, and in an alloy it also counts how the atoms share the space.", "Our own script averages the atoms' charges, and gives any maximum of the density on a bond between two like atoms of a non-metal or metalloid to those atoms.", "Electrons between the atoms, as in an electride, count as an atom's unless the density has a maximum there."], "structure": {"cell": {"a": 4.391, "b": 17.567, "c": 4.102}, "sites": [["Ca", "4c", 0, 0.1063, 0.25], ["Rh", "4c", 0, 0.3217, 0.25], ["Ge", "4c", 0, 0.4586, 0.25], ["Ge", "4c", 0, 0.7541, 0.25]], "relaxed_in": "r²SCAN", "starting_structure": "a calculated one from the Alexandria database"}, "values": {"mean_charges_e": {"Ca": 1.42, "Rh": -0.96, "Ge": -0.23}, "charges_of_unlike_sites_e": {"Ge1": -0.61, "Ge2": 0.14}, "mean_basin_volumes_Å3": {"Ca": 14.1, "Rh": 21.8, "Ge": 21.6}}, "ground_state": {"method": "r²SCAN", "program": "our DFT code", "energy_above_hull_meV_per_atom": 62, "magnetic_order": "none"}, "run_times": {"this_property": ["Our DFT code, r²SCAN single point with Bader charges (8 atoms, 512 k-points): 42 s on 4 vCPUs (Intel Xeon)."]}}